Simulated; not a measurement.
{"property": "how strain changes a hop's barrier", "host": "zinc-blende BAs", "formula": "BAs", "defect": "an interstitial Fe", "symbol": "Fe_i", "method": "Plane-wave PAW DFT, in a supercell of 256 sites with one k-point away from Γ, Gaussian smearing of 0.01 eV and no symmetry, at 0 K and without vibrations, dispersion or spin–orbit coupling. The starts are the lowest form and the highest saddle of the lowest path for long-range travel that a search with elastic bands had found in r²SCAN, without strain and with an older build. r²SCAN relaxed the atoms to 0.005 eV/Å without strain, and to 0.01 at each strain of the series. The saddle, to twice those forces, came from a minimum-mode search that tested its curvature and order once but not its ends, and was mostly followed by relaxations across that mode and our own Newton steps along it. HSE06 and PBEsol each moved the atoms again, without strain. Each method has its own lattice and elastic constants, and its cutoff's middle is 570 eV in r²SCAN, 390 eV in HSE06 and 390 eV in PBEsol. Each relaxed cell was searched for lower electronic states, with an open shell's net spin held. A strained one starts from the unstrained structure and magnetic order, so another form may come lower under strain. Dipoles come from the stress less the perfect supercell's, averaged over the defect's own symmetry.", "known_error": "This kind missed its check against measurements. The main methods missed five measured migration volumes, all small, by 93% of their mean size on average. Only one was in a host with a gap, germanium, where r²SCAN has the right sign but over twice the size. No saddle's anisotropy was checked. A migration volume can depend on the supercell's size, mostly in oxides and Ge. In r²SCAN a larger supercell changed 13 of 77 migration volumes by over 10% and 0.5 Å³, with a median of 19% among those. Ten of them were among the 32 in oxides, and two among the five in Ge.", "definitions": "Strain and stress are positive in tension. The conventional cell's a lies along x and its b in the plane of x and y, and tensors are listed as xx, yy, zz, yz, xz and xy. The elastic dipole is minus the formation energy's slope in the strain, with the atoms' chemical potentials fixed. The relaxation volume is that energy's slope in the pressure, where 1 Å³ is 6.24 meV/GPa. It's the crystal's change of volume at a fixed number of sites. An atom's listed neighbours are only its nearest, and may leave out bonds that are over about a tenth longer. The barrier is the saddle's energy over the lowest form's, which needn't lie beside it, and leaves out the defect's formation. The migration dipole is the saddle's less the mean over the lowest form's orientations, and a positive migration volume means that pressure raises the barrier. Under biaxial strain the crystal is a film on the named plane with a free face, and under uniaxial stress a bar along the named direction with free sides, both by linear elasticity. Planes or directions that are alike in r²SCAN are listed apart where another method tells them apart. They may be alike only by chance. Otherwise that method's state has less symmetry, or a slight distortion was averaged away in r²SCAN, and then which of them is singled out is arbitrary. Slopes are for the printed orientation under each equivalent plane or direction. The series takes at each sign the one that lowers the energy most, as if the defect could turn, and does so for the form and the saddle separately, so it gives the easiest copy of this hop, which needn't be enough for long-range travel. The barrier's slopes hold only while a strain splits the lowest form's orientations by less than kT.", "notes": ["This charge needn't be the stable one at a given Fermi level.", "In PBEsol the program doubted the state or energy of the saddle (changed_orbitals).", "At some strains the program doubted the state or energy of the saddle (changed_orbitals)."], "host_crystal": {"space_group": "F-43m", "a_b_c_Å": {"r²SCAN": [4.784, 4.784, 4.784], "HSE06": [4.771, 4.771, 4.771], "PBEsol": [4.768, 4.768, 4.768]}, "volume_per_atom_Å3": {"r²SCAN": 13.69, "HSE06": 13.58, "PBEsol": 13.55}, "bulk_modulus_GPa": {"r²SCAN": 141, "HSE06": 146, "PBEsol": 140}, "elastic_constants_in_r²SCAN_GPa": {"C11": 289, "C12": 66, "C44": 157}, "band_gap_eV": {"r²SCAN": 1.38, "HSE06": 1.82, "PBEsol": 1.08}, "gap_under_pressure_meV_per_GPa": {"r²SCAN": -7.1, "HSE06": -6.7, "PBEsol": -7.1}}, "lowest_form": {"charge": 0, "net_spin_μB": 2, "structure_in_r²SCAN": {"point_group_within_0.04_Å": "-43m", "in_words": "One Fe lies between the sites, with 4 B at 2.11 Å and 6 As at 2.48 Å. The largest moments, in μB, are 1.77 on Fe.", "nearest_atoms_Å": ["Fe 0.00 0.00 0.00", "B 1.22 1.22 1.22", "B 1.22 -1.22 -1.22", "B -1.22 1.22 -1.22", "B -1.22 -1.22 1.22", "As 0.00 0.00 2.48", "As 0.00 0.00 -2.48", "As 0.00 -2.48 0.00", "As 2.48 0.00 0.00", "As -2.48 0.00 0.00", "As 0.00 2.48 0.00"]}, "Bader_charges_and_volumes_in_r²SCAN": "Fe +0.40 e and 9.8 Å³; the perfect host's As -0.22 e and 18.7 Å³; the perfect host's B +0.22 e and 8.7 Å³", "elastic_dipole_eV": {"r²SCAN": [7.9, 7.9, 7.9, 0.0, 0.0, 0.0], "HSE06": [8.2, 8.2, 8.2, 0.0, 0.0, 0.0], "PBEsol": [7.0, 7.0, 7.0, 0.0, 0.0, 0.0]}, "relaxation_volume_Å3": {"r²SCAN": 9.0, "HSE06": 9.0, "PBEsol": 8.0}}, "saddle": {"charge": 0, "net_spin_μB": 2, "structure_in_r²SCAN": {"point_group_within_0.04_Å": "3m", "in_words": "One Fe lies between the sites, with 3 B at 2.15 Å, 3 As at 2.20 Å and 1 As at 2.58 Å. The largest moments, in μB, are 1.85 on Fe.", "nearest_atoms_Å": ["Fe 0.00 0.00 0.00", "B 2.11 -0.32 -0.32", "B -0.32 2.11 -0.32", "B -0.32 -0.32 2.11", "As 0.97 0.97 -1.73", "As 0.97 -1.73 0.97", "As -1.73 0.97 0.97", "As -1.49 -1.49 -1.49"]}, "Bader_charges_and_volumes_in_r²SCAN": "Fe +0.40 e and 10.2 Å³", "elastic_dipole_eV": {"r²SCAN": [11.9, 11.9, 11.9, -2.0, -2.0, -2.0], "HSE06": [12.8, 12.8, 12.8, -2.2, -2.2, -2.2], "PBEsol": [11.2, 11.2, 11.7, -0.7, -0.7, -2.7]}, "relaxation_volume_Å3": {"r²SCAN": 13.6, "HSE06": 14.1, "PBEsol": 13.0}}, "hop": {"largest_moves_between_its_ends": "Fe by (-1.2, -1.2, -1.2) Å", "barrier_eV": {"r²SCAN": 2.06, "HSE06": 2.08, "PBEsol": 2.16}, "migration_dipole_eV": {"r²SCAN": [4.0, 4.0, 4.0, -2.0, -2.0, -2.0], "HSE06": [4.7, 4.7, 4.7, -2.2, -2.2, -2.2], "PBEsol": [4.2, 4.2, 4.7, -0.7, -0.7, -2.7]}, "migration_volume_Å3": {"r²SCAN": 4.6, "HSE06": 5.2, "PBEsol": 5.0}, "slopes_of_the_barrier": {"meV_per_%_of_biaxial_strain": {"(0 0 1)": {"r²SCAN": -62, "HSE06": -71, "PBEsol": -61}, "(0 1 0), (1 0 0)": {"r²SCAN": -62, "HSE06": -71, "PBEsol": -67}}, "meV_per_%_of_strain_under_uniaxial_stress": {"[1 1 0]": {"r²SCAN": -10, "HSE06": -13, "PBEsol": -2}, "[1 -1 0]": {"r²SCAN": -51, "HSE06": -57, "PBEsol": -58}, "[1 0 -1], [0 1 -1]": {"r²SCAN": -51, "HSE06": -57, "PBEsol": -41}, "[0 1 1], [1 0 1]": {"r²SCAN": -10, "HSE06": -13, "PBEsol": -26}}}, "classical_rates_with_an_assumed_prefactor_of_1e13_per_s": {"at_400_°C": {"log10_of_hops_per_s": {"r²SCAN": -2.4, "HSE06": -2.6, "PBEsol": -3.2}, "factor_at_1_GPa_of_pressure": {"r²SCAN": 0.61, "HSE06": 0.57, "PBEsol": 0.58}, "range_of_the_methods_in_decades": 0.8}}}, "agreement_of_the_methods": "Each of the defect's volumes and slopes has 3 methods. Of the 9 that aren't close to zero, they agree on every sign, and their range is a median 13% of the largest size.", "series_in_r²SCAN": {"hydrostatic_pressure": {"volume_change_%": [-1.5, 0.0, 1.5], "pressure_GPa": [2.18, 0.0, -2.04], "lowest_form": {"change_in_formation_energy_meV": [121, 0, -115], "mean_distance_from_Fe_to_its_4_nearest_B_Å": [2.098, 2.106, 2.114]}, "saddle": {"change_in_formation_energy_meV": [194, 0, -171], "mean_distance_from_Fe_to_its_3_nearest_B_Å": [2.103, 2.154, 2.179]}, "barrier_eV": [2.129, 2.056, 2.0]}, "biaxial_strain_on_(0 0 1)_unless_another_is_named": {"strain_%": [-2.0, -1.0, 0.0, 1.0, 2.0], "stress_GPa": [-7.02, -3.38, 0.0, 3.12, 6.01], "volume_change_per_unit_strain": 1.54, "lowest_form": {"change_in_formation_energy_meV": [256, 125, 0, -118, -230], "mean_distance_from_Fe_to_its_4_nearest_B_Å": [2.09, 2.098, 2.106, 2.114, 2.122]}, "saddle": {"change_in_formation_energy_meV": [389, 194, 0, -180, -361], "mean_distance_from_Fe_to_its_3_nearest_B_Å": [2.097, 2.105, 2.154, 2.179, 2.197]}, "barrier_eV": [2.189, 2.126, 2.056, 1.994, 1.926]}, "uniaxial_stress_along_[1 1 0]_unless_another_is_named": {"strain_%": [-1.0, 0.0, 1.0], "stress_GPa": [-3.29, 0.0, 3.1], "volume_change_per_unit_strain": 0.76, "lowest_form": {"change_in_formation_energy_meV": [58, 0, -61], "mean_distance_from_Fe_to_its_4_nearest_B_Å": [2.102, 2.106, 2.11]}, "saddle": {"direction": ["[1 1 0]", null, "[1 -1 0]"], "change_in_formation_energy_meV": [69, 0, -111], "mean_distance_from_Fe_to_its_3_nearest_B_Å": [2.124, 2.154, 2.178]}, "barrier_eV": [2.067, 2.056, 2.006]}}, "run_times": ["r²SCAN relaxation and search for lower states of the perfect supercell, in the DFT code (256 atoms): 246 s on 32 vCPUs (AMD EPYC).", "r²SCAN relaxation and search for lower states, in the DFT code (257 atoms): 450 s on 32 vCPUs (AMD EPYC 9755).", "r²SCAN relaxations and searches for lower states under strain of the perfect supercell, in the DFT code, 4 runs (256 atoms): 313 to 777 s each on 32 vCPUs (AMD EPYC).", "r²SCAN relaxations and searches for lower states under strain, in the DFT code (257 atoms): 3,236 s on 32 vCPUs (AMD EPYC 9755).", "r²SCAN saddle search and search for lower states, in the DFT code (257 atoms): 4,389 s on 32 vCPUs (Intel Xeon 6975P-C).", "r²SCAN saddle searches and searches for lower states under strain, in the DFT code (257 atoms): 25,510 s on 32 vCPUs (AMD EPYC).", "HSE06 relaxation and search for lower states of the perfect supercell, in the DFT code (256 atoms): 41 s on one H200.", "HSE06 relaxation and search for lower states, in the DFT code (257 atoms): 60 s on one H100.", "HSE06 saddle search and search for lower states, in the DFT code (257 atoms): 386 s on one H100.", "PBEsol relaxation and search for lower states of the perfect supercell, in the DFT code (256 atoms): 328 s on 16 vCPUs (AMD EPYC 9755).", "PBEsol relaxation and search for lower states, in the DFT code (257 atoms): 378 s on 16 vCPUs (Intel Xeon 6975P-C).", "PBEsol saddle search and search for lower states, in the DFT code (257 atoms): 6,139 s on 16 vCPUs (AMD EPYC 9755)."]}